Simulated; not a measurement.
{"formula": "AgPt(SO4)2", "space_group": "C2/m", "property": "effective masses", "method": {"name": "r²SCAN without spin–orbit coupling or phonons, as the bare bands' conductivity masses, averaged over each edge's carriers at 300 K", "program": "The DFT code and BoltzTraP2 26.3.1", "known_error": "We have no test on magnets or on bands as narrow as its electrons', whose masses depend strongly on the functional, and whose real carriers often hop as small polarons."}, "notes": ["A carrier's mass is the harmonic mean over directions.", "The distance to the next band is the least at one k-point, among the states within 0.1 eV of the edge.", "Spin–orbit coupling on its heavy atoms can change the masses markedly.", "The moments are held in their order, which a real crystal may have lost at 300 K. Another order, even of nearly the same energy, can halve or double a heavy mass.", "The remaining notes are on the crystal's structure and ground state.", "The magnetic orders were compared without spin–orbit coupling, which is strong on Pt, and can change which is lowest.", "r²SCAN can choose the wrong magnetic order, or give one to a crystal that really has none."], "caution": "Some of these results are doubtful; see the notes after them.", "structure": {"cell": {"a": 8.401, "b": 5.118, "c": 7.344, "beta": 92.7}, "sites": [["Ag", "2a", 0, 0, 0], ["Pt", "2c", 0, 0, 0.5], ["S", "4i", 0.3643, 0, 0.2839], ["O", "4i", 0.2816, 0, 0.1075], ["O", "4i", 0.2702, 0, 0.4447], ["O", "8j", 0.0253, 0.2611, 0.7091]], "relaxed_in": "r²SCAN", "starting_structure": "a calculated one, made by putting other elements into a structure from the Materials Project or the Crystallography Open Database and relaxing it with the learned potential PET-OMat"}, "values": {"electron_mass_mₑ": 3.5, "electron_masses_by_direction_mₑ": {"normal to the bc plane": 2.2, "along b": 2.7, "along c": 28}, "electron_density_of_states_mass_mₑ": 3.8, "effective_density_of_conduction_states_at_300_K_per_cm3": 1.9e+20, "distance_to_the_next_conduction_band_of_its_spin_eV": 0.31, "hole_mass_mₑ": 2.4, "hole_masses_by_direction_mₑ": {"at 14° from [101]": 1.7, "along b": 2.9, "at 22° from [10−1]": 3.4}, "hole_density_of_states_mass_mₑ": 3.4, "effective_density_of_valence_states_at_300_K_per_cm3": 1.6e+20, "distance_to_the_next_valence_band_of_its_spin_eV": 0.03}, "ground_state": {"method": "r²SCAN", "program": "dft", "energy_above_hull_meV_per_atom": 22, "magnetic_order": "antiferromagnetic"}, "notes_on_the_results": {"notes": ["The gap of these bands, 1.17 eV, is well under HSE06's, 2.45, so their edges may be other states than the real ones, or have other shapes.", "The magnetic cell is twice as large as the crystal's primitive cell. That folds the bands, so the next band can be the same one, brought from another wavevector.", "The remaining notes are on the crystal's structure and ground state.", "Without a U, the gap in r²SCAN of a compound with moments on an open d shell can be several times too narrow."]}, "run_times": {"this_property": ["r²SCAN single point with band energies, 5 runs (24 atoms, 144 k-points, spin-polarised): from 23 s (bands at 58 k-points) to 77 s (bands at 320 k-points) on 16 vCPUs (AMD EPYC), summing to 4.5 min.", "BoltzTraP2, band interpolation and Boltzmann transport (24 atoms, 10 bands, 419 irreducible k-points): 6 s on 4 vCPUs (AMD EPYC).", "Together these used 72 vCPU-minutes."]}}